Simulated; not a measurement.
{"defect": "a vacancy of Si", "place": "6.5 Å into the Si from interface 1, the upper (110) face of Si under SiO₂", "stack": "HfO₂/SiO₂ on Si(110)", "series": ["the Si vacancy in a stack of HfO₂/SiO₂ on Si(110), by its depth at interface 1, the upper (110) face of Si under SiO₂"], "model": "The clean cell has 290 atoms and is 10.9 × 11.5 Å in the plane. It repeats 15 Å of Si, 5 Å of amorphous SiO₂, 10 Å of amorphous HfO₂ and 5 Å of amorphous SiO₂, with no vacuum. The cell is a periodic stack of 15 Å of Si(110), at its own r²SCAN lattice in the plane, and 10 Å of amorphous HfO₂, of about 8.9 g/cm³, with 5 Å of amorphous SiO₂ between them on each side. The channel's two faces have 20 Si–O and 4 Si–H bonds. The film has just enough oxygen to close every shell. The learned potentials NEP89 and PET-MAD melted the film and cooled it over about 160 ps, with restraints that kept the faces' chosen bonds, the layers and a small dipole, and kept it from crystallising. It was chosen from several such quenches for a clean gap and a weak field in the channel, in r²SCAN. r²SCAN made and undid 24 defects in it, to let it settle, and relaxed its atoms and its period. A real interface has many local structures, and this is only one model.", "method": "Plane-wave PAW DFT in our DFT code, with waves that fade out about a cutoff of 510 eV and end at 561, the one k-point (¼, ¼, ¼) and 0.01 eV of Gaussian smearing. The meta-GGA r²SCAN and the screened hybrid HSE06 each relaxed all the atoms, at a fixed lattice. The learned potential PET-MAD, which knows no charge, relaxed 64 starts near this site and proposed 32 forms. Rough neutral single points, and then the relaxed states' orbitals, suggested which charges could be stable with the Fermi level between about -0.2 and 1.4 eV on HSE06's scale below. No charge past ±4 was tried, nor past ±2 in a cell that differs from the clean one only by an O atom or an added H. r²SCAN relaxed the likeliest forms, and some that were built by rule, with the charge +4, +3, +2, +1, 0, −1, −2, −3 or −4. In each charge that it held, it also relaxed any new form among the lowest two that another learned potential found from those forms and 32 or more distortions. That search had two rounds, whose starts and forms are counted together, repeats included. The second had more and other distortions, and handed up to twice as many forms to r²SCAN. HSE06 relaxed the lowest of them and further starts, with the charge +2, +1, 0, −1, −2 or −3. Each charge's lowest state was then solved again, in every functional, with a free spin and a search for lower electronic states. A charge counts only if it stays at the defect. Its periodic images are removed by this study's own solution of Komsa and Pasquarello's model, with a Gaussian charge and a fitted dipole between layers of calculated permittivity, lined up at the far atoms. As a check, HSE06 relaxed each state again in a cell of twice the area, without that search. A layer's band edges are calculated apart, in the same functional on a k-mesh, and lined up by the potential at its inner atoms. They are the bulk material's, and lack a thin layer's confinement, though a monolayer's are those of the lone sheet. A crystal's have r²SCAN's shift from spin–orbit coupling, which nothing else has, and a glass's lie in the tails of its bands. No energy has vibrations or temperature.", "known_errors": "Against 10 measured levels of dangling bonds at Si and SiC under SiO₂, HSE06 was 0.58 eV off on average (28% of the gap). That failed our check, as it did no better between like cases than predicting no change. On Si its +1/0 levels were on average 0.31 eV too low (28%), and its 0/−1 levels 0.13 eV too high (12%). On SiC those of a C adatom over a second-layer C, which may not be the measured centre, were 2.01 eV too high (62%). Against 46 measured levels of main-group defects in bulk crystals, placed in the middle of such stacks' channels, HSE06 gave a value for 43, and was 0.13 eV off on average (7% of the gap). That missed our marks, but beat predicting no change between like cases. Against 24 measured levels of transition metals placed likewise, HSE06 was 0.18 eV off on average (13% of the gap). That passed our check. Against 9 measured levels in insulators, which are less surely assigned, HSE06 gave a value for 7, and was 0.54 eV off on average (8% of the insulator's calculated gap), mostly too low. That missed our marks, but beat predicting no change between like cases. Against 36 measured valence offsets at insulators, HSE06 was 0.73 eV off on average (36% of their size), mostly too low. That missed our marks, but beat predicting no change between like cases. HSE06's isotropic hyperfine couplings were a median of 22% from 9 measured ones. That missed our marks, but beat predicting no change between like cases. This stack's HSE06 barrier for holes from Si into amorphous SiO₂, as a mean over its interfaces, is 0.91 eV (20%) under the median of 4 laboratories' measurements. This stack's HSE06 barrier for holes from amorphous HfO₂ into amorphous SiO₂, as a mean over its interfaces, is 0.26 eV (25%) under the median of 2 laboratories' measurements. This stack's HSE06 barrier for electrons from the valence edge of Si into amorphous SiO₂, as a mean over its interfaces, is 0.33 eV (8%) under the median of 2 laboratories' measurements. A 4×4 k-mesh moved r²SCAN's formation energies of seven defects by up to 0.03 eV (about 1%) in a stack on Si that is 12 Å wide, and a Si vacancy's by 0.18 eV (about 5%) in one of 11 Å. The search for forms had one round unless the method says two, and it can miss a lower one, above all in a glass. After one round, a harder search put some charge over 0.1 eV lower in r²SCAN in 18 of 70 random defects, by 0.55 eV on average (19% of those formation energies) and up to 1.3. After two, a third round did so in 8 of 50 others, by 0.47 eV on average (23% of those formation energies) and up to 1.0. A state with fewer than two unpaired electrons had our DFT code's light search for lower electronic states, and its standard one lowered none of 180 such states. In 139 defects, VASP's r²SCAN levels on the same structures differed by 0.02 eV on average (0.8% of the first layer's HSE06 gap).", "notes": ["In r²SCAN charge +2 lies 0.21 eV lower, by its relaxation alone, once the defect has moved to a site nearby, which isn't counted here.", "In r²SCAN charge +1 lies 0.15 eV lower, by its relaxation alone, once the defect has moved to a site nearby, which isn't counted here.", "In r²SCAN charge 0 lies 0.19 eV lower, by its relaxation alone, once the defect has moved to a site nearby, which isn't counted here.", "In r²SCAN charge −1 lies 0.39 eV lower, by its relaxation alone, once the defect has moved to a site nearby, which isn't counted here.", "HSE06's charge 0 has opposed spins, and is a broken-symmetry state.", "At a level outside the gap of Si, one of the two charges would in time give its carrier to those bands. It stays at the defect here, since this thin cell's gap is wider or its own atoms hold it."], "conventions": "Edges, levels and orbitals count from each functional's own valence edge of Si, where that layer comes nearest to the defect. A formation energy has the Fermi level there, and exchanges atoms with Si. A solid element has its r²SCAN structure, a dense k-mesh, and no spin unless it's Cr, Mn, Fe, Co or Ni. Atoms keep their numbers in the clean stack. The near atoms' places count from the defect's centre, with z across the layers. Each is at its periodic image nearest that, so a bond may cross the cell's edge. An IAO charge is an atom's charge in our DFT code's intrinsic atomic orbitals. A distortion includes any shift of whole layers against each other, which so small a cell can exaggerate.", "the_site_in_the_clean_stack_in_HSE06": {"atoms": [{"atom": "Si51", "bonds_angstrom": ["Si 2.320", "Si 2.330", "Si 2.351", "Si 2.359"], "bond_angles_degrees": [105.5, 109.6, 109.8, 110.0, 110.9, 110.9], "iao_charge": 0.0}], "distances_between_its_neighbours_angstrom": [3.7, 3.82, 3.83, 3.86, 3.86, 3.86]}, "band_edges_eV": {"HSE06": {"Si": {"valence": 0.0, "conduction": 1.13}, "amorphous SiO₂": {"valence": -3.56, "conduction": 3.92}, "amorphous HfO₂": {"valence": -2.87, "conduction": 2.68}}, "HISS": {"Si": {"valence": 0.0, "conduction": 1.41}, "amorphous SiO₂": {"valence": -4.07, "conduction": 4.48}, "amorphous HfO₂": {"valence": -3.26, "conduction": 3.1}}, "TASK": {"Si": {"valence": 0.0, "conduction": 1.0}, "amorphous SiO₂": {"valence": -3.38, "conduction": 5.12}, "amorphous HfO₂": {"valence": -2.62, "conduction": 2.7}}, "r²SCAN": {"Si": {"valence": 0.0, "conduction": 0.76}, "amorphous SiO₂": {"valence": -2.98, "conduction": 3.39}, "amorphous HfO₂": {"valence": -2.38, "conduction": 2.06}}, "G₀W₀ from HSE06, in the bulk crystal, on HSE06's scale, with no like correction to the defect's levels": {"known_error": "G₀W₀'s edges aren't shown to be better than the hybrids'. It has no vertex terms or vibrations, its gap of Si is 1.41 eV, or 26% over the 1.12 measured at room temperature, and a start from r²SCAN made seven crystals' gaps 6 to 15% narrower.", "Si": {"valence": -0.55, "conduction": 0.86}}}, "lowest held charges as the Fermi level rises through the gap of Si": {"HSE06": ["+1", "0", "−1", "−2"], "HISS": ["+1", "0", "−1", "−2"], "TASK": ["0", "−1", "−2"], "r²SCAN": ["+1", "0", "−1", "−2"]}, "charge_transition_levels": [{"charges": "+2/+1", "eV": {"HSE06": -0.2, "HISS": -0.12, "TASK": -0.48, "r²SCAN": -0.34}, "against Si": {"under the valence edge": ["HSE06", "HISS", "TASK", "r²SCAN"]}, "in_HSE06": {"both_charges_can_be_the_lowest": true, "mass_weighted_distortion_angstrom_root_u": 2.1, "from the edges of Si, eV": {"over_valence": -0.2, "under_conduction": 1.33}, "from the edges of amorphous SiO₂, eV": {"over_valence": 3.36, "under_conduction": 4.12}, "from the edges of amorphous HfO₂, eV": {"over_valence": 2.67, "under_conduction": 2.88}, "at the fixed atoms of charge +2": {"vertical_level_eV": -0.07, "relaxation_energy_eV": 0.13}, "at the fixed atoms of charge +1": {"vertical_level_eV": -0.38, "relaxation_energy_eV": 0.18}, "eV in a cell of twice the area": -0.16}}, {"charges": "+1/0", "eV": {"HSE06": 0.16, "HISS": 0.26, "TASK": -0.05, "r²SCAN": 0.01}, "against Si": {"in the gap": ["HSE06", "HISS", "r²SCAN"], "under the valence edge": ["TASK"]}, "in_HSE06": {"both_charges_can_be_the_lowest": true, "from the edges of Si, eV": {"over_valence": 0.16, "under_conduction": 0.97}, "from the edges of amorphous SiO₂, eV": {"over_valence": 3.71, "under_conduction": 3.76}, "from the edges of amorphous HfO₂, eV": {"over_valence": 3.03, "under_conduction": 2.53}, "at the fixed atoms of charge +1": {"vertical_level_eV": 0.3, "relaxation_energy_eV": 0.14}, "at the fixed atoms of charge 0": {"vertical_level_eV": 0.04, "relaxation_energy_eV": 0.12}, "eV in a cell of twice the area": 0.07}}, {"charges": "0/−1", "eV": {"HSE06": 0.72, "HISS": 1.08, "TASK": 0.55, "r²SCAN": 0.54}, "against Si": {"in the gap": ["HSE06", "HISS", "TASK", "r²SCAN"]}, "in_HSE06": {"both_charges_can_be_the_lowest": true, "mass_weighted_distortion_angstrom_root_u": 2.3, "note": "The two charges differ in their bonds, so the distortion and any relaxation energy include that rebonding, which may have a barrier.", "from the edges of Si, eV": {"over_valence": 0.72, "under_conduction": 0.41}, "from the edges of amorphous SiO₂, eV": {"over_valence": 4.27, "under_conduction": 3.2}, "from the edges of amorphous HfO₂, eV": {"over_valence": 3.59, "under_conduction": 1.97}, "at the fixed atoms of charge 0": {"vertical_level_eV": 0.96, "relaxation_energy_eV": 0.24}, "at the fixed atoms of charge −1": {"vertical_level_eV": 0.51, "relaxation_energy_eV": 0.21}, "eV in a cell of twice the area": 0.66}}, {"charges": "−1/−2", "eV": {"HSE06": 0.95, "HISS": 1.36, "TASK": 0.74, "r²SCAN": 0.7}, "against Si": {"in the gap": ["HSE06", "HISS", "TASK", "r²SCAN"]}, "in_HSE06": {"both_charges_can_be_the_lowest": true, "mass_weighted_distortion_angstrom_root_u": 6.3, "note": "The two charges differ in their bonds, so the distortion and any relaxation energy include that rebonding, which may have a barrier.", "from the edges of Si, eV": {"over_valence": 0.95, "under_conduction": 0.18}, "from the edges of amorphous SiO₂, eV": {"over_valence": 4.5, "under_conduction": 2.97}, "from the edges of amorphous HfO₂, eV": {"over_valence": 3.82, "under_conduction": 1.73}, "at the fixed atoms of charge −1": {"vertical_level_eV": 1.35, "relaxation_energy_eV": 0.4}, "at the fixed atoms of charge −2": {"vertical_level_eV": 0.73, "relaxation_energy_eV": 0.21}, "eV in a cell of twice the area": 0.98}}], "U = E(q+1) + E(q−1) − 2E(q), in eV, by q": {"+1": {"HSE06": 0.36, "HISS": 0.39, "TASK": 0.43, "r²SCAN": 0.35}, "0": {"HSE06": 0.56, "HISS": 0.81, "TASK": 0.6, "r²SCAN": 0.53}, "−1": {"HSE06": 0.23, "HISS": 0.29, "TASK": 0.19, "r²SCAN": 0.16}}, "charge_states": [{"charge": "+2", "formation_energy_eV": {"HSE06": 3.66, "HISS": 3.85, "r²SCAN": 3.83}, "in_HSE06": {"net_spin_moment_mu_B": 0, "atoms": [{"atom": "Si61", "bonds_angstrom": {"Si70": 2.375, "Si68": 2.392, "Si73": 2.422}, "bond_angles_degrees": [94.7, 97.0, 105.6], "iao_charge": -0.06, "iao_charge_in_the_clean_stack": -0.01}, {"atom": "Si40", "bonds_angstrom": {"Si47": 2.384, "Si45": 2.397, "Si25": 2.448}, "bond_angles_degrees": [100.6, 100.9, 107.1], "iao_charge": -0.01, "iao_charge_in_the_clean_stack": 0.0}, {"atom": "Si52", "bonds_angstrom": {"Si54": 2.315, "Si41": 2.324, "Si64": 2.328}, "bond_angles_degrees": [114.7, 115.4, 116.8], "iao_charge": 0.13, "iao_charge_in_the_clean_stack": 0.0}, {"atom": "Si50", "bonds_angstrom": {"Si62": 2.311, "Si39": 2.312, "Si49": 2.318}, "bond_angles_degrees": [115.3, 118.8, 119.3], "iao_charge": 0.22, "iao_charge_in_the_clean_stack": 0.0}], "distances_across_the_defect_angstrom": {"Si61–Si40": 2.78, "Si61–Si52": 3.81, "Si40–Si52": 3.87, "Si61–Si50": 4.0, "Si40–Si50": 4.06, "Si52–Si50": 4.45}, "largest_move_of_a_host_atom_angstrom": {"within 5 Å": 0.47, "beyond": 0.29}, "localised_orbitals": [{"eV": -0.06, "spin": "both", "filling": 0.0, "share_on_the_near_atoms": 0.6, "largest_shares": {"Si50": 0.23, "Si52": 0.14, "Si53": 0.03}}, {"eV": 0.43, "spin": "both", "filling": 0.0, "share_on_the_near_atoms": 0.66, "largest_shares": {"Si52": 0.23, "Si50": 0.19, "Si53": 0.04, "Si54": 0.04}}, {"eV": 0.88, "spin": "both", "filling": 0.0, "share_on_the_near_atoms": 0.64, "largest_shares": {"Si40": 0.19, "Si61": 0.18, "Si25": 0.07, "Si73": 0.06}}], "included_correction_for_periodic_images_eV": -0.21, "near_atoms_angstrom": {"Si61": [-1.38, -0.04, 1.38], "Si40": [-1.39, -0.04, -1.4], "Si52": [1.49, -2.16, 0.06], "Si50": [1.59, 2.29, 0.07], "Si25": [-0.01, -0.03, -3.42], "Si73": [-0.13, -0.02, 3.46], "Si45": [-2.75, 1.91, -1.76], "Si68": [-2.69, 1.88, 1.92], "Si41": [2.7, -1.92, -1.91], "Si47": [-2.77, -1.94, -1.81], "Si70": [-2.75, -1.91, 1.88], "Si39": [2.73, 1.92, -1.91], "Si64": [2.67, -1.91, 2.05], "Si54": [-0.06, -3.88, 0.04], "Si49": [-0.09, 3.89, 0.13], "Si62": [2.69, 1.93, 2.07], "Si28": [1.26, 1.95, -3.72]}}, "change of HSE06's formation energy in a cell of twice the area, eV": 0.1}, {"charge": "+1", "formation_energy_eV": {"HSE06": 3.46, "HISS": 3.72, "r²SCAN": 3.49}, "in_HSE06": {"net_spin_moment_mu_B": 1, "atoms": [{"atom": "Si61", "bonds_angstrom": {"Si70": 2.374, "Si68": 2.394, "Si73": 2.431}, "bond_angles_degrees": [94.2, 96.7, 105.3], "iao_charge": -0.03, "iao_charge_in_the_clean_stack": -0.01}, {"atom": "Si40", "bonds_angstrom": {"Si47": 2.382, "Si45": 2.4, "Si25": 2.458}, "bond_angles_degrees": [100.1, 100.2, 107.0], "iao_charge": 0.01, "iao_charge_in_the_clean_stack": 0.0}, {"atom": "Si52", "bonds_angstrom": {"Si54": 2.313, "Si41": 2.326, "Si64": 2.33}, "bond_angles_degrees": [114.3, 114.9, 115.7], "iao_charge": 0.12, "iao_charge_in_the_clean_stack": 0.0}, {"atom": "Si50", "bonds_angstrom": {"Si62": 2.32, "Si39": 2.323, "Si49": 2.339}, "bond_angles_degrees": [110.0, 113.0, 113.5], "iao_charge": -0.03, "iao_charge_in_the_clean_stack": 0.0}], "distances_across_the_defect_angstrom": {"Si61–Si40": 2.72, "Si61–Si50": 3.71, "Si61–Si52": 3.77, "Si40–Si50": 3.78, "Si40–Si52": 3.83, "Si52–Si50": 4.16}, "largest_move_of_a_host_atom_angstrom": {"within 5 Å": 0.51, "beyond": 0.28}, "hirshfeld_spins": {"Si50": 0.43}, "hyperfine_couplings_MHz": [{"atom": "Si50", "isotope": "Si-29", "isotropic": -218.0, "principal_values": [-329.5, -162.6, -162.0]}, {"atom": "Si40", "isotope": "Si-29", "isotropic": -36.4, "principal_values": [-42.3, -34.1, -32.7]}, {"atom": "Si52", "isotope": "Si-29", "isotropic": -17.2, "principal_values": [-30.2, -12.7, -8.6]}, {"atom": "Si61", "isotope": "Si-29", "isotropic": -24.3, "principal_values": [-28.3, -23.0, -21.8]}], "localised_orbitals": [{"eV": -0.39, "spin": "up", "filling": 1.0, "share_on_the_near_atoms": 0.53, "largest_shares": {"Si50": 0.26}}, {"eV": 0.33, "spin": "down", "filling": 0.0, "share_on_the_near_atoms": 0.62, "largest_shares": {"Si52": 0.27, "Si50": 0.09}}, {"eV": 0.48, "spin": "up", "filling": 0.0, "share_on_the_near_atoms": 0.65, "largest_shares": {"Si52": 0.34, "Si50": 0.07}}, {"eV": 0.93, "spin": "down", "filling": 0.0, "share_on_the_near_atoms": 0.68, "largest_shares": {"Si50": 0.31, "Si52": 0.1}}], "included_correction_for_periodic_images_eV": -0.06, "near_atoms_angstrom": {"Si61": [-1.38, -0.04, 1.35], "Si40": [-1.4, -0.04, -1.36], "Si50": [1.42, 2.03, 0.07], "Si52": [1.48, -2.13, 0.06], "Si25": [-0.01, -0.02, -3.39], "Si73": [-0.13, -0.02, 3.44], "Si45": [-2.75, 1.91, -1.76], "Si68": [-2.69, 1.88, 1.91], "Si39": [2.71, 1.94, -1.86], "Si41": [2.71, -1.92, -1.9], "Si47": [-2.77, -1.93, -1.81], "Si70": [-2.75, -1.91, 1.88], "Si49": [-0.04, 3.85, 0.13], "Si54": [-0.05, -3.86, 0.04], "Si64": [2.68, -1.9, 2.04], "Si62": [2.67, 1.95, 2.02], "Si28": [1.28, 1.94, -3.69]}}, "change of HSE06's formation energy in a cell of twice the area, eV": 0.14}, {"charge": "0", "formation_energy_eV": {"HSE06": 3.62, "HISS": 3.98, "r²SCAN": 3.5}, "in_HSE06": {"net_spin_moment_mu_B": 0, "atoms": [{"atom": "Si61", "bonds_angstrom": {"Si70": 2.375, "Si68": 2.381, "Si73": 2.438}, "bond_angles_degrees": [94.3, 96.0, 105.7], "iao_charge": -0.01, "iao_charge_in_the_clean_stack": -0.01}, {"atom": "Si40", "bonds_angstrom": {"Si47": 2.382, "Si45": 2.388, "Si25": 2.468}, "bond_angles_degrees": [99.3, 99.9, 107.4], "iao_charge": 0.03, "iao_charge_in_the_clean_stack": 0.0}, {"atom": "Si52", "bonds_angstrom": {"Si41": 2.337, "Si54": 2.34, "Si64": 2.343}, "bond_angles_degrees": [109.2, 109.5, 111.1], "iao_charge": -0.05, "iao_charge_in_the_clean_stack": 0.0}, {"atom": "Si50", "bonds_angstrom": {"Si62": 2.321, "Si39": 2.324, "Si49": 2.347}, "bond_angles_degrees": [108.6, 111.6, 111.9], "iao_charge": -0.05, "iao_charge_in_the_clean_stack": 0.0}], "distances_across_the_defect_angstrom": {"Si61–Si40": 2.67, "Si61–Si52": 3.6, "Si40–Si52": 3.66, "Si61–Si50": 3.66, "Si40–Si50": 3.72, "Si52–Si50": 3.89}, "largest_move_of_a_host_atom_angstrom": {"within 5 Å": 0.54, "beyond": 0.26}, "hirshfeld_spins": {"Si50": -0.4, "Si52": 0.37}, "localised_orbitals": [{"eV": -0.16, "spin": "down", "filling": 1.0, "share_on_the_near_atoms": 0.58, "largest_shares": {"Si50": 0.28}}, {"eV": 0.05, "spin": "up", "filling": 1.0, "share_on_the_near_atoms": 0.5, "largest_shares": {"Si52": 0.19, "Si61": 0.04, "Si40": 0.04, "Si50": 0.04}}, {"eV": 1.07, "spin": "up", "filling": 0.0, "share_on_the_near_atoms": 0.7, "largest_shares": {"Si50": 0.36, "Si52": 0.06}}, {"eV": 1.08, "spin": "down", "filling": 0.0, "share_on_the_near_atoms": 0.68, "largest_shares": {"Si52": 0.35}}, {"eV": 1.43, "spin": "down", "filling": 0.0, "share_on_the_near_atoms": 0.58, "largest_shares": {"Si40": 0.17, "Si61": 0.16, "Si25": 0.07, "Si73": 0.05}}], "included_correction_for_periodic_images_eV": 0.0, "near_atoms_angstrom": {"Si61": [-1.4, -0.03, 1.33], "Si40": [-1.42, -0.03, -1.33], "Si52": [1.37, -1.93, 0.05], "Si50": [1.4, 1.96, 0.07], "Si25": [-0.01, -0.02, -3.36], "Si73": [-0.13, -0.02, 3.41], "Si45": [-2.76, 1.91, -1.76], "Si68": [-2.7, 1.88, 1.91], "Si39": [2.72, 1.94, -1.84], "Si41": [2.71, -1.94, -1.86], "Si54": [0.0, -3.82, 0.04], "Si49": [-0.02, 3.83, 0.13], "Si47": [-2.77, -1.93, -1.8], "Si70": [-2.75, -1.91, 1.87], "Si64": [2.68, -1.93, 2.0], "Si62": [2.68, 1.94, 2.0], "Si28": [1.28, 1.94, -3.67]}}, "change of HSE06's formation energy in a cell of twice the area, eV": 0.05, "higher_forms_without_the_electronic_search": {"r²SCAN": [{"eV_higher": 0.08, "net_spin_moment_mu_B": 0}]}}, {"charge": "−1", "formation_energy_eV": {"HSE06": 4.34, "HISS": 5.06, "r²SCAN": 4.04}, "in_HSE06": {"net_spin_moment_mu_B": 1, "atoms": [{"atom": "Si61", "bonds_angstrom": {"Si70": 2.384, "Si68": 2.388, "Si73": 2.443, "Si40": 2.604}, "bond_angles_degrees": [93.5, 95.3, 102.9, 104.2, 104.6, 150.2], "iao_charge": 0.03, "iao_charge_in_the_clean_stack": -0.01}, {"atom": "Si40", "bonds_angstrom": {"Si47": 2.38, "Si45": 2.39, "Si25": 2.47, "Si61": 2.604}, "bond_angles_degrees": [99.1, 99.3, 101.1, 102.9, 107.3, 143.8], "iao_charge": 0.05, "iao_charge_in_the_clean_stack": 0.0}, {"atom": "Si52", "bonds_angstrom": {"Si41": 2.348, "Si64": 2.353, "Si54": 2.36}, "bond_angles_degrees": [105.8, 106.2, 107.6], "iao_charge": -0.1, "iao_charge_in_the_clean_stack": 0.0}, {"atom": "Si50", "bonds_angstrom": {"Si62": 2.34, "Si39": 2.347, "Si49": 2.383}, "bond_angles_degrees": [101.1, 103.6, 103.8], "iao_charge": -0.24, "iao_charge_in_the_clean_stack": 0.0}], "distances_across_the_defect_angstrom": {"Si61–Si40": 2.6, "Si61–Si50": 3.36, "Si61–Si52": 3.45, "Si40–Si50": 3.48, "Si52–Si50": 3.51, "Si40–Si52": 3.53}, "new_bonds_angstrom": {"Si40–Si61": 2.6}, "largest_move_of_a_host_atom_angstrom": {"within 5 Å": 0.56, "beyond": 0.26}, "hirshfeld_spins": {"Si52": 0.34, "Si50": 0.14, "Si54": 0.06, "Si53": 0.05}, "hyperfine_couplings_MHz": [{"atom": "Si52", "isotope": "Si-29", "isotropic": -352.3, "principal_values": [-434.9, -311.4, -310.7]}, {"atom": "Si50", "isotope": "Si-29", "isotropic": -181.4, "principal_values": [-209.5, -167.9, -166.9]}, {"atom": "Si53", "isotope": "Si-29", "isotropic": -38.2, "principal_values": [-48.4, -34.8, -31.3]}, {"atom": "Si49", "isotope": "Si-29", "isotropic": -35.2, "principal_values": [-43.8, -32.9, -28.9]}], "localised_orbitals": [{"eV": 0.2, "spin": "up", "filling": 1.0, "share_on_the_near_atoms": 0.55, "largest_shares": {"Si50": 0.17, "Si52": 0.06, "Si61": 0.05, "Si40": 0.05}}, {"eV": 0.4, "spin": "down", "filling": 1.0, "share_on_the_near_atoms": 0.65, "largest_shares": {"Si50": 0.23, "Si52": 0.06, "Si40": 0.05, "Si61": 0.05}}, {"eV": 0.53, "spin": "up", "filling": 1.0, "share_on_the_near_atoms": 0.67, "largest_shares": {"Si52": 0.19, "Si50": 0.18, "Si49": 0.06, "Si53": 0.05}}, {"eV": 1.34, "spin": "down", "filling": 0.0, "share_on_the_near_atoms": 0.69, "largest_shares": {"Si52": 0.27, "Si50": 0.11, "Si54": 0.06, "Si53": 0.05}}, {"eV": 1.68, "spin": "up", "filling": 0.0, "share_on_the_near_atoms": 0.56, "largest_shares": {"Si40": 0.15, "Si61": 0.14, "Si25": 0.07, "Si73": 0.05}}, {"eV": 1.7, "spin": "down", "filling": 0.0, "share_on_the_near_atoms": 0.55, "largest_shares": {"Si40": 0.15, "Si61": 0.14, "Si25": 0.07, "Si73": 0.05}}], "included_correction_for_periodic_images_eV": -0.03, "near_atoms_angstrom": {"Si61": [-1.37, -0.02, 1.29], "Si40": [-1.43, -0.04, -1.31], "Si50": [1.25, 1.7, 0.08], "Si52": [1.31, -1.81, 0.05], "Si25": [-0.01, -0.02, -3.33], "Si73": [-0.12, -0.02, 3.39], "Si39": [2.69, 1.94, -1.76], "Si49": [0.05, 3.76, 0.13], "Si45": [-2.75, 1.91, -1.75], "Si68": [-2.68, 1.88, 1.9], "Si41": [2.71, -1.93, -1.83], "Si54": [0.04, -3.8, 0.04], "Si70": [-2.74, -1.89, 1.86], "Si62": [2.66, 1.95, 1.93], "Si47": [-2.77, -1.93, -1.81], "Si64": [2.68, -1.92, 1.96], "Si28": [1.3, 1.94, -3.63]}}, "change of HSE06's formation energy in a cell of twice the area, eV": 0.0}, {"charge": "−2", "formation_energy_eV": {"HSE06": 5.28, "HISS": 6.42, "r²SCAN": 4.74}, "in_HSE06": {"net_spin_moment_mu_B": 0, "atoms": [{"atom": "Si61", "bonds_angstrom": {"Si73": 2.511, "Si40": 2.56, "Si68": 2.616}, "bond_angles_degrees": [82.9, 96.3, 178.5], "iao_charge": 0.12, "iao_charge_in_the_clean_stack": -0.01}, {"atom": "Si40", "bonds_angstrom": {"Si45": 2.36, "Si47": 2.362, "Si25": 2.407, "Si61": 2.56}, "bond_angles_degrees": [101.4, 102.2, 107.4, 108.3, 108.7, 127.7], "iao_charge": -0.06, "iao_charge_in_the_clean_stack": 0.0}, {"atom": "Si52", "bonds_angstrom": {"Si54": 2.348, "Si64": 2.373, "Si41": 2.429}, "bond_angles_degrees": [100.4, 101.5, 107.0], "iao_charge": -0.11, "iao_charge_in_the_clean_stack": 0.0}, {"atom": "Si50", "bonds_angstrom": {"Si49": 2.352, "Si62": 2.355, "Si39": 2.406}, "bond_angles_degrees": [101.4, 102.1, 105.3], "iao_charge": -0.13, "iao_charge_in_the_clean_stack": 0.0}, {"atom": "Si70", "bonds_angstrom": {"Si58": 2.358, "Si63": 2.361, "Si84": 2.414}, "bond_angles_degrees": [99.8, 100.7, 107.8], "iao_charge": -0.12, "iao_charge_in_the_clean_stack": 0.01}], "distances_across_the_defect_angstrom": {"Si61–Si40": 2.56, "Si61–Si52": 2.64, "Si61–Si50": 2.66, "Si52–Si50": 3.53, "Si40–Si52": 3.55, "Si40–Si50": 3.57}, "new_bonds_angstrom": {"Si40–Si61": 2.56}, "broken_bonds_angstrom": {"Si61–Si70": 2.64}, "largest_move_of_a_host_atom_angstrom": {"within 5 Å": 1.11, "beyond": 0.25}, "localised_orbitals": [{"eV": 0.58, "spin": "both", "filling": 1.0, "share_on_the_near_atoms": 0.66, "largest_shares": {"Si50": 0.16, "Si70": 0.16, "Si61": 0.07, "Si40": 0.06}}, {"eV": 0.78, "spin": "both", "filling": 1.0, "share_on_the_near_atoms": 0.56, "largest_shares": {"Si52": 0.12, "Si68": 0.11, "Si40": 0.07, "Si73": 0.07}}, {"eV": 1.92, "spin": "both", "filling": 0.0, "share_on_the_near_atoms": 0.49, "largest_shares": {"Si61": 0.1, "Si40": 0.06, "Si73": 0.05, "Si52": 0.05}}], "included_correction_for_periodic_images_eV": -0.17, "near_atoms_angstrom": {"Si61": [-0.71, -0.01, 0.97], "Si40": [-1.46, -0.01, -1.48], "Si52": [1.11, -1.77, 0.23], "Si50": [1.13, 1.76, 0.23], "Si73": [-0.05, -0.03, 3.39], "Si25": [-0.07, -0.01, -3.44], "Si68": [-2.46, 1.76, 1.8], "Si70": [-2.52, -1.76, 1.78], "Si39": [2.57, 1.9, -1.69], "Si41": [2.57, -1.89, -1.72], "Si45": [-2.78, 1.92, -1.81], "Si49": [0.02, 3.83, 0.15], "Si54": [0.03, -3.84, 0.07], "Si47": [-2.79, -1.92, -1.85], "Si62": [2.67, 1.95, 1.99], "Si64": [2.68, -1.94, 2.0], "Si28": [1.26, 1.94, -3.63], "Si63": [-1.38, -3.83, 1.93], "Si58": [-4.14, -1.96, 0.07], "Si84": [-3.94, -1.89, 3.72]}}, "change of HSE06's formation energy in a cell of twice the area, eV": 0.03, "higher_forms_without_the_electronic_search": {"HSE06": [{"eV_higher": 0.03, "net_spin_moment_mu_B": 0, "new_bonds_angstrom": {"Si40–Si52": 2.62, "Si40–Si61": 2.54}, "broken_bonds_angstrom": {"Si40–Si47": 2.67}}], "r²SCAN": [{"eV_higher": 0.44, "net_spin_moment_mu_B": 0, "new_bonds_angstrom": {"Si40–Si52": 2.58, "Si52–Si61": 2.57}, "broken_bonds_angstrom": {"Si52–Si64": 2.71}}, {"eV_higher": 0.73, "net_spin_moment_mu_B": 0, "new_bonds_angstrom": {"Si40–Si50": 2.59, "Si50–Si61": 2.58}, "broken_bonds_angstrom": {"Si49–Si50": 2.76, "Si50–Si62": 2.73}}]}}], "charges_tried_and_not_held": {"HSE06": {"−3": "the charge or a change of bonds went elsewhere in the stack"}, "r²SCAN": {"+4": "a hole lay in the stack's own filled states, wholly or in part", "+3": "a hole lay in the stack's own filled states, wholly or in part", "−3": "the charge or a change of bonds went elsewhere in the stack", "−4": "an electron lay in the stack's own empty states, wholly or in part"}}, "agreement_of_the_functionals": {"formation_energies_of_one_sign": "5 of 5"}, "run_times": ["r²SCAN relaxation in our DFT code, 62 runs (289 to 290 atoms): 198 to 2,815 s each on 16 vCPUs (AMD EPYC, AMD EPYC 9755, Intel Xeon).", "search of the defect's forms with the learned potential PET-MAD, 2 runs (289 atoms): 296 to 469 s each on 16 vCPUs (AMD EPYC).", "r²SCAN single point with a search for lower states in our DFT code, 7 runs (289 to 290 atoms): 184 to 1,115 s each on 32 vCPUs (AMD EPYC, Intel Xeon).", "r²SCAN rough single points on the proposed forms in our DFT code, 5 runs (289 atoms): 185 to 370 s each on 16 vCPUs (Intel Xeon, Intel Xeon Platinum 8488C).", "relaxations with a learned potential, and not DFT, 10 runs (289 atoms): 7 to 14 s each on one shared H100.", "HSE06 relaxation in our DFT code, 10 runs (289 to 290 atoms): 460 to 2,806 s each on 32 vCPUs (AMD EPYC, Intel Xeon).", "HSE06 single point with a search for lower states in our DFT code (290 atoms): 86 s on one H200.", "HSE06 single point with a search for lower states in our DFT code, 13 runs (289 atoms): 65 to 139 s each on one H100.", "HISS single point with a search for lower states in our DFT code, 5 runs (289 atoms): 82 to 110 s each on one H100.", "HISS single point with a search for lower states in our DFT code (290 atoms): 100 s on one H200.", "TASK single point with a search for lower states in our DFT code, 5 runs (289 atoms): 20 to 34 s each on one H100.", "TASK single point with a search for lower states in our DFT code (290 atoms): 185 s on 32 vCPUs (AMD EPYC).", "HSE06 relaxation in our DFT code, 6 runs (579 to 580 atoms): 77 to 294 s each on one H100."]}